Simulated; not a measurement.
{"molecule": "IrI(CO)", "what": "How carbonyliodoiridium ionises, takes up an electron and breaks into ions, in the gas", "formula": "CIIrO", "ligands": {"CO": "carbonyl"}, "about": "Each species is calculated as one molecule in vacuum, in its lowest form found. Molecules are chosen to fill series, and some have never been made.", "series": ["The ions of MI(CO), in the gas", "The ions of Ir(CO)X, in the gas", "The ions of IrI(CO)ₙ, in the gas", "Ions by the loss of I from MI(CO), in the gas", "Ions by the loss of X from Ir(CO)X, in the gas", "Ions by the loss of I from IrI(CO)ₙ, in the gas", "Ions by the loss of CO from MI(CO), in the gas", "Ions by the loss of CO from Ir(CO)X, in the gas", "Ions by the loss of CO from IrI(CO)ₙ, in the gas"], "method": {"program": "PySCF 2.15.1, with density fitting. Our own code converges most of its orbitals, by direct minimisation, moves the atoms, and does some of its sums in a faster order.", "structures": "Relaxed in ωB97X-D3(BJ) and def2-TZVP (def2-SVP on C and H past 12 atoms), with core potentials beyond Kr, and with diffuse s and p functions for an anion. Differences of its forces gave the harmonic vibrations. Hirshfeld's charges and spins rest on spherical, spin-restricted Hartree–Fock atoms in their ground configurations, with fractional fillings.", "search": "A neutral's shapes, conformers and spins were searched with the learned potential OrbMol-v2, and then with DFT. Each ion was relaxed in its likely spins, first in def2-SVP, from the neutral's structure, from forms that the potential proposed and, with up to 8 atoms, from stretched and bent ones. It's the lowest form that any start reached, even if its bonds changed. Other isomers weren't searched for, and may lie lower.", "energies": "Differences of single points on those structures, with all electrons and scalar relativity (X2C), in x2c-TZVPPall with diffuse s, p and d functions (on H, x2c-TZVPall with a diffuse s). Each electronic state is the lowest found in ωB97X-D3(BJ), and the other methods start from it. Open shells are unrestricted, and so is a singlet where that was found to lower it. The main method is ωB97M-V, whose VV10 term is added after convergence, and B2GP-PLYP is a double hybrid. Each species has the spin that is lowest in ωB97M-V, unless all three other functionals put another lower. PBE0, and r²SCAN more so, tend to spread a hole or an extra electron too widely, which makes such ions too stable. An anion counts only if it holds its electron, in ωB97M-V and at its own structure, since the energy of one that doesn't depends on the basis.", "CCSD(T)": "On BHandHLYP's determinant of the same state, in x2c-QZVPPall with diffuse s to f functions (on H, x2c-TZVPPall with diffuse s and p). The empty orbitals are cut to the natural ones with fillings over about 10⁻⁴, and MP2 adds the rest. The valence is correlated, with the outer core of groups 1 to 12 and the filled d shell of groups 13 and 14. It isn't extrapolated to a complete basis.", "shared_terms": "Every method's value includes the same spin–orbit shift, from two-component X2C with Boettger's screening, in a split-valence basis, with 30% exact and 70% non-collinear Slater exchange, whose spin part is scaled where a transition metal's spin would otherwise change. In tests that scaling itself lowered a state by up to 0.14 eV (2% of an ionisation energy), and which states had it isn't recorded. The shift can also miss much of a degenerate level's lowering, which matters most in small radicals of heavy metals. Adiabatic values and thresholds are for 0 K, with the same unscaled zero-point energies. Vertical ones have none. An affinity is positive where the anion lies below the neutral.", "neutrals_whose_search_was_refined_in_PBE0-D3(BJ)_in_dft": ["IrI", "CO"]}, "checks_against_measurements": ["On 24 measured vertical ionisation energies of transition metals' compounds (d⁰ and d¹⁰ halides and oxides, metallocenes and two carbonyls), ωB97M-V is off by a mean of 0.22 eV (2.3%), which passes the limit of 5% that was set beforehand, as do its trends. It had no case like this one, so this counts as unchecked.", "On 23 measured adiabatic ionisation energies of transition metals' compounds (small oxides, carbonyls, Cp compounds and three monofluorides), ωB97M-V is off by a mean of 0.22 eV (2.9%), which passes the limit of 5% that was set beforehand, as do its trends. It had no case like this one, so this counts as unchecked.", "On 36 measured adiabatic electron affinities of transition metals' compounds (mostly oxides and carbonyls, with only two halides), ωB97M-V is off by a mean of 0.20 eV (9.8%), which passes the limit of 12% that was set beforehand, as do its trends. It had no case like this one, so this counts as unchecked.", "On 14 measured vertical detachment energies (two thirds of them of metal halides' closed-shell anions), ωB97M-V is off by a mean of 0.13 eV (2.7%), but that is too few to judge. It gave no value for 1 more. Its mean signed error is -2.0%, and its largest is 0.22 eV. Its differences between related molecules are 17% off, and 5 of the 5 that are clearly not zero have the right sign. The other methods' mean errors are PBE0-D3(BJ) 11.1% on 14, r²SCAN-D4 15.0% on 14, B2GP-PLYP-D3(BJ) 5.4% on 14, CCSD(T) 1.2% on 14.", "On 16 measured thresholds of dissociative ionisation (of halomethanes, three hydrides and three carbonyls), ωB97M-V is off by a mean of 0.25 eV (2.1%), which passes the limit of 3% that was set beforehand, as do its trends. It had no case like this one, so this counts as unchecked.", "Vertical affinities and the other thresholds have no check of their own."], "check_of_the_search": "120 of these molecules, of up to 25 atoms, were drawn at random and calculated again from other starts, with twice the search. Of 63 main-group ones, 59 kept their ionisation energies and adiabatic affinity within 0.05 eV (about 0.5% of an ionisation energy), and in 1 a value changed by over 0.2 eV or only one search found the ion. Of 57 with a transition metal, 54 kept their ionisation energies and adiabatic affinity within 0.05 eV (about 0.5% of an ionisation energy), and in none a value changed by over 0.2 eV or only one search found the ion.", "check_in_a_second_code": "Psi4 1.11 repeated ωB97M-V's single points for 56 small molecules drawn at random, from its own first guess and with no search for the electronic state. Of 99 adiabatic ionisation energies and affinities, 88 agree within 0.02 eV (about 0.2% of an ionisation energy, or 1% of an affinity), and 9 differ by over 0.1 eV. In 8 of those Psi4's total energies are the higher, as they would be if it stopped in a higher state. The median difference is 0.3 meV. ", "doubts": ["ωB97X-D3(BJ)'s bonds from iodine to heavy atoms are often 1 to 2% shorter than PBE0-D3(BJ)'s, and probably too short and stiff. We estimate that this lowers every method's vertical affinity and detachment energy by about 0.05 eV for each iodine, and by up to 0.3 eV (10 to 17%) in SnI4.", "Some of these results are doubtful; see the notes after them."], "ionisation": {"vertical_ionisation_energy": {"eV": {"ωB97M-V": 8.8, "PBE0-D3(BJ)": 8.82, "r²SCAN-D4": 8.83, "B2GP-PLYP-D3(BJ)": 8.84, "CCSD(T)": 8.84}, "agreement": "They agree on its sign, and span 0.04 eV (0% of ωB97M-V's).", "of_which_eV": {"spin–orbit": -0.25}}, "adiabatic_ionisation_energy": {"eV": {"ωB97M-V": 8.77, "PBE0-D3(BJ)": 8.65, "r²SCAN-D4": 8.59, "B2GP-PLYP-D3(BJ)": 8.54, "CCSD(T)": 8.54}, "agreement": "They agree on its sign, and span 0.23 eV (3% of ωB97M-V's).", "of_which_eV": {"zero-point": 0.02, "spin–orbit": 0.18}}, "the_ion's_relaxation_from_the_neutral's_structure_in_ωB97M-V_eV": -0.48, "the_orbital_that_is_emptied_in_ωB97M-V": {"percent_on": {"I 5p": 80, "Ir 5d": 13}, "rms_radius_Å": 2.0, "without_that_electron_it_is_a": "quartet"}}, "attachment": {"vertical_electron_affinity": {"eV": {"ωB97M-V": 3.04, "PBE0-D3(BJ)": 3.01, "r²SCAN-D4": 3.03, "B2GP-PLYP-D3(BJ)": 3.31, "CCSD(T)": 3.24}, "agreement": "They agree on its sign, and span 0.30 eV (10% of ωB97M-V's).", "of_which_eV": {"spin–orbit": -0.09}}, "adiabatic_electron_affinity": {"eV": {"ωB97M-V": 3.22, "PBE0-D3(BJ)": 3.22, "r²SCAN-D4": 3.27, "B2GP-PLYP-D3(BJ)": 3.53, "CCSD(T)": 3.45}, "agreement": "They agree on its sign, and span 0.31 eV (10% of ωB97M-V's).", "of_which_eV": {"zero-point": -0.01, "spin–orbit": -0.08}}, "anion's_vertical_detachment_energy": {"eV": {"ωB97M-V": 3.37, "PBE0-D3(BJ)": 3.32, "r²SCAN-D4": 3.38, "B2GP-PLYP-D3(BJ)": 3.6, "CCSD(T)": 3.54}, "agreement": "They agree on its sign, and span 0.28 eV (8% of ωB97M-V's).", "of_which_eV": {"spin–orbit": -0.07}}, "the_ion's_relaxation_from_the_neutral's_structure_in_ωB97M-V_eV": -0.18, "the_extra_electron's_orbital_in_the_relaxed_anion_in_ωB97M-V": {"percent_on": {"Ir 5d": 51, "Ir 6s": 44}, "rms_radius_Å": 1.5, "without_that_electron_it_is_a": "triplet"}}, "breaking": {"a_threshold_is": "The least energy that an electron has to bring, for two parts at rest in their lowest forms. An ion can appear later than that, since no barrier or rate of breaking is calculated, and attachment happens only at the molecule's resonances, which aren't calculated either. A negative threshold means that the step gives out energy. To break a bond into neutrals or an ion pair, an electron usually has to excite the molecule first, which can take several eV more than the energy given. Only the breaks that are listed were calculated, and another, such as one within a ligand or the loss of H2 or HX, may need less.", "breaks": [{"parts": [{"species": "Ir(CO)", "name": "carbonyliridium", "spins": {"Ir(CO)": "doublet", "Ir(CO)⁺": "triplet", "Ir(CO)⁻": "singlet"}, "in_ωB97M-V_eV": {"adiabatic ionisation energy": 8.41, "adiabatic electron affinity": 0.89}}, {"species": "I", "name": "iodine atom", "spins": {"I": "doublet", "I⁺": "triplet", "I⁻": "singlet"}, "in_ωB97M-V_eV": {"adiabatic ionisation energy": 10.32, "adiabatic electron affinity": 2.92}}], "thresholds": [{"bond dissociation energy at 0 K": "IrI(CO) → Ir(CO) + I", "eV": {"ωB97M-V": 2.33, "PBE0-D3(BJ)": 2.44, "r²SCAN-D4": 2.45, "B2GP-PLYP-D3(BJ)": 2.22, "CCSD(T)": 2.18}, "agreement": "They agree on its sign, and span 0.27 eV (12% of ωB97M-V's).", "of_which_eV": {"zero-point": -0.01, "spin–orbit": -0.19}}, {"dissociative ionisation": "e⁻ + IrI(CO) → Ir(CO)⁺ + I + 2 e⁻", "eV": {"ωB97M-V": 10.74, "PBE0-D3(BJ)": 11.01, "r²SCAN-D4": 11.18, "B2GP-PLYP-D3(BJ)": 10.98, "CCSD(T)": 10.86}, "agreement": "They agree on its sign, and span 0.44 eV (4% of ωB97M-V's).", "of_which_eV": {"zero-point": -0.01, "spin–orbit": -0.22}, "dissociation_energy_of_IrI(CO)⁺_into_these_in_ωB97M-V_eV": 1.98}, {"dissociative ionisation": "e⁻ + IrI(CO) → Ir(CO) + I⁺ + 2 e⁻", "eV": {"ωB97M-V": 12.66, "PBE0-D3(BJ)": 12.81, "r²SCAN-D4": 12.83, "B2GP-PLYP-D3(BJ)": 12.49, "CCSD(T)": 12.44}, "agreement": "They agree on its sign, and span 0.39 eV (3% of ωB97M-V's).", "of_which_eV": {"zero-point": -0.01, "spin–orbit": -0.4}, "dissociation_energy_of_IrI(CO)⁺_into_these_in_ωB97M-V_eV": 3.89}, {"dissociative attachment": "e⁻ + IrI(CO) → Ir(CO)⁻ + I", "eV": {"ωB97M-V": 1.44, "PBE0-D3(BJ)": 1.26, "r²SCAN-D4": 1.17, "B2GP-PLYP-D3(BJ)": 0.74, "CCSD(T)": 0.75}, "agreement": "They agree on its sign, and span 0.70 eV (49% of ωB97M-V's).", "of_which_eV": {"zero-point": -0.01, "spin–orbit": 0.16}, "dissociation_energy_of_IrI(CO)⁻_into_these_in_ωB97M-V_eV": 4.66}, {"dissociative attachment": "e⁻ + IrI(CO) → Ir(CO) + I⁻", "eV": {"ωB97M-V": -0.59, "PBE0-D3(BJ)": -0.52, "r²SCAN-D4": -0.56, "B2GP-PLYP-D3(BJ)": -0.69, "CCSD(T)": -0.76}, "agreement": "They agree on its sign, and span 0.24 eV (41% of ωB97M-V's).", "of_which_eV": {"zero-point": -0.01, "spin–orbit": 0.11}, "dissociation_energy_of_IrI(CO)⁻_into_these_in_ωB97M-V_eV": 2.63}, {"ion pair": "e⁻ + IrI(CO) → Ir(CO)⁺ + I⁻ + e⁻", "eV": {"ωB97M-V": 7.82, "PBE0-D3(BJ)": 8.04, "r²SCAN-D4": 8.17, "B2GP-PLYP-D3(BJ)": 8.07, "CCSD(T)": 7.92}, "agreement": "They agree on its sign, and span 0.35 eV (4% of ωB97M-V's).", "of_which_eV": {"zero-point": -0.01, "spin–orbit": 0.08}}]}, {"parts": [{"species": "IrI", "name": "iridium monoiodide", "spins": {"IrI": "triplet", "IrI⁺": "quartet", "IrI⁻": "quartet"}, "in_ωB97M-V_eV": {"adiabatic ionisation energy": 8.65, "adiabatic electron affinity": 1.87}}, {"species": "CO", "name": "carbon monoxide", "spins": {"CO": "singlet", "CO⁺": "doublet"}, "in_ωB97M-V_eV": {"adiabatic ionisation energy": 14.21}, "notes": ["No form of CO⁻ was found that holds its electron and lies less than 1 eV above CO, in ωB97X-D3(BJ) and without zero-point energy."]}], "thresholds": [{"bond dissociation energy at 0 K": "IrI(CO) → IrI + CO", "eV": {"ωB97M-V": 2.24, "PBE0-D3(BJ)": 2.66, "r²SCAN-D4": 2.83, "B2GP-PLYP-D3(BJ)": 2.53, "CCSD(T)": 2.32}, "agreement": "They agree on its sign, and span 0.59 eV (26% of ωB97M-V's).", "of_which_eV": {"zero-point": -0.08, "spin–orbit": -0.15}}, {"dissociative ionisation": "e⁻ + IrI(CO) → IrI⁺ + CO + 2 e⁻", "eV": {"ωB97M-V": 10.89, "PBE0-D3(BJ)": 11.17, "r²SCAN-D4": 11.29, "B2GP-PLYP-D3(BJ)": 11.04, "CCSD(T)": 10.81}, "agreement": "They agree on its sign, and span 0.48 eV (4% of ωB97M-V's).", "of_which_eV": {"zero-point": -0.07, "spin–orbit": -0.03}, "dissociation_energy_of_IrI(CO)⁺_into_these_in_ωB97M-V_eV": 2.12}, {"dissociative ionisation": "e⁻ + IrI(CO) → IrI + CO⁺ + 2 e⁻", "eV": {"ωB97M-V": 16.46, "PBE0-D3(BJ)": 16.64, "r²SCAN-D4": 16.66, "B2GP-PLYP-D3(BJ)": 16.56, "CCSD(T)": 16.32}, "agreement": "They agree on its sign, and span 0.34 eV (2% of ωB97M-V's).", "of_which_eV": {"zero-point": -0.07, "spin–orbit": -0.15}, "dissociation_energy_of_IrI(CO)⁺_into_these_in_ωB97M-V_eV": 7.69}, {"dissociative attachment": "e⁻ + IrI(CO) → IrI⁻ + CO", "eV": {"ωB97M-V": 0.38, "PBE0-D3(BJ)": 0.73, "r²SCAN-D4": 0.79, "B2GP-PLYP-D3(BJ)": 0.6, "CCSD(T)": 0.3}, "agreement": "They agree on its sign, and span 0.49 eV (129% of ωB97M-V's).", "of_which_eV": {"zero-point": -0.08, "spin–orbit": -0.07}, "dissociation_energy_of_IrI(CO)⁻_into_these_in_ωB97M-V_eV": 3.59}, {"ion pair": "e⁻ + IrI(CO) → IrI⁻ + CO⁺ + e⁻", "eV": {"ωB97M-V": 14.59, "PBE0-D3(BJ)": 14.71, "r²SCAN-D4": 14.62, "B2GP-PLYP-D3(BJ)": 14.62, "CCSD(T)": 14.3}, "agreement": "They agree on its sign, and span 0.41 eV (3% of ωB97M-V's).", "of_which_eV": {"zero-point": -0.08, "spin–orbit": -0.07}}]}], "notes": ["In ωB97M-V the lowest dissociative ionisation here is e⁻ + IrI(CO) → Ir(CO)⁺ + I + 2 e⁻, at 10.74 eV. Another is lower in CCSD(T).", "In ωB97M-V the lowest dissociative attachment here is e⁻ + IrI(CO) → Ir(CO) + I⁻, at -0.59 eV. It's the lowest in the other methods too."]}, "structures": [{"species": "IrI(CO)", "spin": "triplet", "⟨S²⟩_in_ωB97M-V": 2.01, "spins_relaxed": ["singlet", "triplet"], "electronic_energies_of_other_low_spins_over_this_one_eV": {"singlet": {"ωB97M-V": 0.16, "PBE0-D3(BJ)": 0.04, "r²SCAN-D4": 0.03, "B2GP-PLYP-D3(BJ)": -0.19}}, "starts_relaxed": {"by the learned potential": 38, "by DFT": 11}, "in_ωB97X-D3(BJ)": {"parts": [{"part": "Ir", "count": 1, "Hirshfeld_charge_e": 0.24, "Hirshfeld_spin": 1.92}, {"part": "I", "count": 1, "distances_Å": {"Ir–I": 2.564}, "Hirshfeld_charge_e": -0.24, "Hirshfeld_spin": 0.05}, {"part": "CO", "count": 1, "distances_Å": {"Ir–C": 1.884}, "Hirshfeld_charge_e": 0.0, "Hirshfeld_spin": 0.03}], "angles_degrees": {"C–Ir–I": [169]}, "zero_point_energy_eV": 0.229, "harmonic_wavenumbers_cm⁻¹": "20 208 406 411 490 2157", "atoms_Å": "Ir 0.000 0.000 0.000; I 1.592 -1.554 1.276; C -1.337 1.180 -0.607; O -2.159 1.894 -0.939"}}, {"species": "IrI(CO)⁺", "spin": "doublet", "⟨S²⟩_in_ωB97M-V": 0.76, "spins_relaxed": ["doublet", "quartet"], "electronic_energies_of_other_low_spins_over_this_one_eV": {"quartet": {"ωB97M-V": 0.41, "PBE0-D3(BJ)": 0.59, "r²SCAN-D4": 0.73, "B2GP-PLYP-D3(BJ)": 0.71}}, "starts_relaxed": {"by the learned potential": 22, "by DFT": 9}, "in_ωB97X-D3(BJ)": {"parts": [{"part": "Ir", "count": 1, "Hirshfeld_charge_e": 0.48, "Hirshfeld_spin": 0.7}, {"part": "I", "count": 1, "distances_Å": {"Ir–I": 2.411}, "Hirshfeld_charge_e": 0.33, "Hirshfeld_spin": 0.32}, {"part": "CO", "count": 1, "distances_Å": {"Ir–C": 1.821}, "Hirshfeld_charge_e": 0.2, "Hirshfeld_spin": -0.01}], "angles_degrees": {"C–Ir–I": [94]}, "zero_point_energy_eV": 0.252, "harmonic_wavenumbers_cm⁻¹": "91 264 437 471 550 2248", "atoms_Å": "Ir 0.000 0.000 0.000; I 1.907 -0.964 -1.116; C -0.518 0.952 -1.464; O -0.811 1.529 -2.386"}}, {"species": "IrI(CO)⁻", "spin": "doublet", "⟨S²⟩_in_ωB97M-V": 0.76, "spins_relaxed": ["doublet", "quartet"], "starts_relaxed": {"by the learned potential": 18, "by DFT": 6}, "in_ωB97X-D3(BJ)": {"parts": [{"part": "Ir", "count": 1, "Hirshfeld_charge_e": -0.25, "Hirshfeld_spin": 1.04}, {"part": "I", "count": 1, "distances_Å": {"Ir–I": 2.619}, "Hirshfeld_charge_e": -0.46, "Hirshfeld_spin": 0.01}, {"part": "CO", "count": 1, "distances_Å": {"Ir–C": 1.801}, "Hirshfeld_charge_e": -0.29, "Hirshfeld_spin": -0.05}], "angles_degrees": {"C–Ir–I": [180]}, "zero_point_energy_eV": 0.244, "harmonic_wavenumbers_cm⁻¹": "61 62 178 519 520 590 2001", "atoms_Å": "Ir 0.000 0.000 0.000; I 0.022 -1.326 -2.259; C -0.012 0.911 1.554; O -0.021 1.502 2.559"}}], "notes_on_the_results": {"doubts": ["ωB97M-V is 0.69 eV from CCSD(T) for e⁻ + IrI(CO) → Ir(CO)⁻ + I, so the main value is unsure.", "The spin–orbit shift, which is only rough for a transition metal's ions, is 0.40 eV for e⁻ + IrI(CO) → Ir(CO) + I⁺ + 2 e⁻.", "The methods disagree on the spin of IrI(CO): the singlet is lower in B2GP-PLYP-D3(BJ), by up to 0.19 eV. The relaxed IrI(CO) is taken as the triplet in every method.", "The doublet of IrI⁻ lies too close to its quartet to be sure of its spin."]}, "run_times": ["search over shapes, conformers and spins, with the learned potential OrbMol-v2, 2 runs (3 to 4 atoms): 11 to 38 s each on 4 vCPUs (Intel Xeon).", "ωB97X-D3(BJ) relaxations of a neutral species, with its vibrations, and its single points in four functionals and with spin–orbit coupling, and its ions at that structure, its Hartree–Fock orbitals and its dipole in small fields, in PySCF (4 atoms): 1,329 s on 8 vCPUs (AMD EPYC).", "CCSD(T) in a quadruple-zeta basis, in PySCF, 6 runs (4 atoms): 404 to 645 s each on 16 vCPUs (AMD EPYC, Intel Xeon).", "search over the ions' shapes, conformers and spins, with the learned potential OrbMol-v2, 2 runs (3 to 4 atoms): 16 to 19 s each on 4 vCPUs (AMD EPYC).", "ωB97X-D3(BJ) relaxations of a cation, with its vibrations, and its single points in four functionals and with spin–orbit coupling, in PySCF (4 atoms): 747 s on 8 vCPUs (AMD EPYC).", "ωB97X-D3(BJ) relaxations of an anion, with its vibrations, and its single points in four functionals and with spin–orbit coupling, in PySCF (4 atoms): 694 s on 8 vCPUs (AMD EPYC).", "ωB97X-D3(BJ) relaxations of a neutral species, with its vibrations, and its single points in four functionals and with spin–orbit coupling, and its ions at that structure, its Hartree–Fock orbitals and its dipole in small fields, in PySCF, 4 runs (1 to 3 atoms): 21 to 704 s each on 4 vCPUs (AMD EPYC).", "CCSD(T) in a quadruple-zeta basis, in PySCF, 9 runs (2 to 3 atoms): 80 to 243 s each on 8 vCPUs (AMD EPYC, Intel Xeon).", "ωB97X-D3(BJ) relaxations of a cation, with its vibrations, and its single points in four functionals and with spin–orbit coupling, in PySCF, 4 runs (1 to 3 atoms): 26 to 486 s each on 4 vCPUs (AMD EPYC).", "ωB97X-D3(BJ) relaxations of an anion, with its vibrations, and its single points in four functionals and with spin–orbit coupling, in PySCF, 3 runs (1 to 3 atoms): 39 to 489 s each on 4 vCPUs (AMD EPYC).", "CCSD(T) in a quadruple-zeta basis, in PySCF, 5 runs (1 to 2 atoms): 7 to 45 s each on 4 vCPUs (AMD EPYC).", "ωB97X-D3(BJ) relaxations of an anion, in PySCF (2 atoms): 14 s on 4 vCPUs (AMD EPYC)."]}